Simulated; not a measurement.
{"formula": "Ca2MnSbO6", "space_group": "P-1", "property": "orbital make-up of the electronic states", "method": {"name": "r²SCAN+U (U = 1.7 eV on Mn), with Löwdin's projections of the states", "program": "our DFT code", "known_error": "In our tests on eleven compounds of Cr to Ni, VASP's U, which acts on other orbitals than our DFT code's, gave the d states 1 to 9 points more of the valence edge, in one made the lowest empty state another band's, and moved the d states' centre up by up to 0.4 eV and the anion's p down by up to 0.6 in the five where those were compared, while another choice of orbitals often changes a share by 10 to 60% of itself."}, "notes": ["Our DFT code projects the states on free atoms' orbitals, made orthogonal by Löwdin's method, and our own script averages over energy, so counts and shares are approximate.", "A shell's centre is the mean energy of the middle 80% of its filled states, over all its element's atoms, and its marks are the means around their 10% and 90% points. Its count includes its share of the bonds, so a formally empty shell has one too.", "What a shell has below the lowest energy that is counted, as in the 2s bands of N, O and F, is left out, so its count can be short.", "Energies are from the valence-band top, and states are counted down to −12 eV, or −17 for Sb 5s. A shell may have gaps between its marks, so its centre is a mean and needn't be a level. Weight in a distant band can pull a mark far out, and the centre too.", "The U lowers the filled states of the shell that it acts on and raises the empty ones, so these figures depend on its size.", "The shares of the highest filled and the lowest empty state are means over any states that are degenerate with them. Those within 0.3 eV can differ, since a flatter band nearby can outweigh that state.", "The rest of the states lies in shells that aren't named, such as most elements' outer s, or in no orbital, as between the atoms. Most metals' empty p shells aren't projected on, so their neighbours' counts and shares take in part of that weight.", "The empty d shell of Ca is projected on for the shares, and not for the counts.", "The d shell of Ca is wide enough to take in part of the neighbours' states, so its weight in the filled states can be too high.", "These states are calculated without spin–orbit coupling, which would split Sb 5p.", "The remaining notes are on the crystal's structure and ground state.", "In our tests on oxides, the gap in r²SCAN with a U missed measured ones by 0.5 eV on average, and was about as often too wide as too narrow.", "r²SCAN+U can choose the wrong magnetic order, or give one to a crystal that really has none.", "With a U, an order of the d orbitals can distort a crystal far more than it really does."], "caution": "The crystal's structure or ground state is in some doubt; see the notes after the results.", "structure": {"cell": {"a": 5.502, "b": 5.645, "c": 7.571, "alpha": 89.55, "beta": 89.61, "gamma": 85.87}, "sites": [["Ca", "2i", 0.0019, 0.5518, 0.2499], ["Ca", "2i", 0.484, 0.0515, 0.2489], ["Mn", "1a", 0, 0, 0], ["Mn", "1h", 0.5, 0.5, 0.5], ["Sb", "1b", 0, 0, 0.5], ["Sb", "1e", 0.5, 0.5, 0], ["O", "2i", 0.0932, 0.0289, 0.7539], ["O", "2i", 0.1835, 0.2775, 0.451], ["O", "2i", 0.2188, 0.3148, 0.0437], ["O", "2i", 0.2967, 0.8024, 0.0467], ["O", "2i", 0.3032, 0.7926, 0.4496], ["O", "2i", 0.4086, 0.5342, 0.7453]], "relaxed_in": "r²SCAN+U (U = 1.7 eV on Mn)", "starting_structure": "a calculated one from the Alexandria database"}, "values": {"filled_shells": {"Mn 3d": {"electrons_per_atom": 4.9, "centre_eV": -3.84, "lower_mark_eV": -5.8, "upper_mark_eV": -1.2}, "Sb 5s": {"electrons_per_atom": 0.7, "centre_eV": -8.81, "lower_mark_eV": -9.1, "upper_mark_eV": -7.0}, "Sb 5p": {"electrons_per_atom": 1.1, "centre_eV": -5.55, "lower_mark_eV": -6.4, "upper_mark_eV": -3.3}, "O 2p": {"electrons_per_atom": 5.2, "centre_eV": -3.07, "lower_mark_eV": -6.0, "upper_mark_eV": -1.5}}, "shares_within_0.3_eV_of_the_valence_band_top_percent": {"O 2p": 57, "Mn 3d": 37, "Sb 5p": 1, "Ca 3d": 1, "the rest": 5}, "shares_within_0.3_eV_of_the_conduction_band_bottom_percent": {"Mn 3d": 50, "O 2p": 36, "Sb 5s": 4, "Sb 5p": 1, "Ca 3d": 1, "the rest": 8}, "shares_of_the_highest_filled_state_percent": {"O 2p": 59, "Mn 3d": 35, "the rest": 4}, "shares_of_the_lowest_empty_state_percent": {"Mn 3d": 46, "O 2p": 37, "Sb 5s": 7, "Ca 3d": 2, "the rest": 8}, "other_spins_edge_below_the_valence_band_top_eV": 1.23, "other_spins_edge_above_the_conduction_band_bottom_eV": 1.33, "top_and_bottom_have_opposite_spins": false}, "ground_state": {"method": "r²SCAN+U", "program": "our DFT code", "energy_above_hull_meV_per_atom": 1, "magnetic_order": "ferromagnetic", "kind_of_order_is_decided_in_this_method": false}, "notes_on_the_results": {"notes": ["The remaining notes are on the crystal's structure and ground state.", "The crystal's relaxation began in space group P2_1/c with 20 atoms in the primitive cell, and didn't keep that symmetry.", "The magnetic order is undecided, since an order that lay near or below parallel spins in rougher runs has no final run on this structure.", "The gap depends on the magnetic order: on the k-points of the final runs in r²SCAN+U, an order with opposed spins at +1.0 meV per Mn has a gap about 0.5 eV wider than the given order's.", "The electrons with a U may settle in several states, and this is the lowest that a search found in this cell."]}, "run_times": {"this_property": ["Our DFT code, r²SCAN+U single point with density of states, 2 runs (40 atoms, 48 k-points, 448-point k-mesh for the density of states, spin-polarised): 6.2 to 7.0 min each on 16 vCPUs (AMD EPYC).", "Of these, the runs added for the analysis of the shells (methods run: r²SCAN+U) used 99 vCPU-minutes.", "Of these, the runs added for the analysis of the band edges (methods run: r²SCAN+U) used 1.9 vCPU-hours.", "A calculation may also rest on runs that weren't added for it."]}}